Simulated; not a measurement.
{"formula": "Sr2Cu(SeO3)3", "space_group": "P-1", "property": "altermagnetism and spin splitting", "method": {"name": "r²SCAN", "program": "dft", "known_error": "Its classing of a given order agreed with a second analysis for all 137 antiferromagnets in our tests, so it is as sure as the calculated order and structure."}, "notes": ["The remaining notes are on the crystal's structure and ground state.", "r²SCAN binds monovalent Cu in oxides too weakly against divalent Cu and the metal, by about 0.1 eV for each Cu atom in our test against measurement. So it makes Cu₂O unstable against CuO and Cu, though the real one is stable.", "r²SCAN can choose the wrong magnetic order, or give one to a crystal that really has none."], "caution": "The crystal's structure or ground state is in some doubt; see the notes after the results.", "structure": {"cell": {"a": 7.206, "b": 7.774, "c": 8.646, "alpha": 102.58, "beta": 105.24, "gamma": 96.37}, "sites": [["Sr", "2i", 0.1223, 0.4858, 0.3066], ["Sr", "2i", 0.2594, 0.911, 0.1088], ["Cu", "2i", 0.4122, 0.6588, 0.7511], ["Se", "2i", 0.1328, 0.9183, 0.7031], ["Se", "2i", 0.2741, 0.3677, 0.912], ["Se", "2i", 0.3982, 0.2024, 0.5305], ["O", "2i", 0.0164, 0.1303, 0.183], ["O", "2i", 0.0309, 0.2945, 0.8529], ["O", "2i", 0.1598, 0.7025, 0.6157], ["O", "2i", 0.2717, 0.591, 0.9067], ["O", "2i", 0.3152, 0.399, 0.5597], ["O", "2i", 0.3331, 0.3794, 0.1194], ["O", "2i", 0.3469, 0.9937, 0.8559], ["O", "2i", 0.3764, 0.7525, 0.3337], ["O", "2i", 0.4422, 0.1847, 0.3431]], "relaxed_in": "r²SCAN", "starting_structure": "a calculated one from the Materials Project"}, "values": {"is_altermagnet": false, "largest_spin_moment_within_a_sphere_μB": 0.68}, "ground_state": {"method": "r²SCAN", "program": "dft", "energy_above_hull_meV_per_atom": 3, "magnetic_order": "antiferromagnetic"}, "notes_on_the_results": {"notes": ["In the calculated order, spins are parallel out to 5.05 Å, and opposed in all of the Cu–Cu pairs at 5.36 Å and in none at 5.83 Å. The real crystal's pattern can be another.", "It isn't an altermagnet, since a translation takes one spin's atoms to the other's, which makes the two spins' bands the same at every k-point. None of the orders that were searched is one.", "The remaining notes are on the crystal's structure and ground state.", "Without a U, the gap in r²SCAN of a compound with moments on an open d shell can be several times too narrow."]}}